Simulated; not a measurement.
{"formula": "MgGeN2", "space_group": "Cm", "property": "lattice thermal conductivity", "of": {"temperature_K": 300}, "method": {"name": "the phonons' Boltzmann equation with three-phonon, four-phonon and isotope scattering, and wave-like tunnelling between branches, on forces from r²SCAN", "program": "The DFT code, phono3py 4.13 and FourPhonon 1.3, with our own scripts for the force constants", "known_error": "In our test of r²SCAN near 300 K on 44 crystals that are bonded in three dimensions, it lay typically 13% above single crystals' measured values and 50% above polycrystals', and one in ten was off by a factor of 2."}, "notes": ["The conductivity is a mean over directions, for the perfect lattice as it is at 0 K, whether or not that survives to this temperature.", "The force constants were fitted to the forces in 178 randomly displaced supercells, with Born charges found by perturbation theory with r²SCAN.", "The strongest bonds set the cubic forces' share, which says little of a loosely held atom.", "The carriers' medians are weighted by the heat that each mode carries, and that of the free path needn't be the product of the other two. These medians follow whichever modes still carry the heat, so more scattering can raise them.", "Branches are counted from the lowest at each wavevector.", "The phonons' mesh has 1,350 wavevectors, and a listed mode's share of the heat is that of all its equivalent wavevectors together. The modes nearest Γ also stand for the longer waves that the mesh misses, so their shares, and those of the lowest frequencies, depend on the mesh.", "The grains' walls are taken to scatter every phonon. The values by axis within one grain include tunnelling.", "The crystal is taken as perfectly ordered, and any mixing of its elements on one kind of site, as in a solid solution, would usually lower the conductivity, and greatly if their masses differ widely.", "An element's sites are numbered in the order in which the structure lists them.", "Wavevectors q are in the reciprocal axes of the conventional cell.", "The remaining notes are on the crystal's structure and ground state.", "The gap in r²SCAN is typically 20 to 30% too narrow, by our tests."], "structure": {"cell": {"a": 10.547, "b": 3.149, "c": 5.738, "beta": 98.56}, "sites": [["Mg", "2a", 0, 0, 0], ["Mg", "2a", 0.2491, 0, 0.7536], ["Ge", "2a", 0.4955, 0, 0.5144], ["Ge", "2a", 0.7463, 0, 0.2661], ["N", "2a", 0.2004, 0, 0.0944], ["N", "2a", 0.4428, 0, 0.7956], ["N", "2a", 0.6728, 0, 0.5405], ["N", "2a", 0.9296, 0, 0.3325]], "relaxed_in": "r²SCAN", "starting_structure": "a calculated one from the Alexandria database"}, "values": {"conductivity_W_per_m_K": 62, "conductivity_by_axis_W_per_m_K": {"a": 58, "b": 80, "c": 49}, "isotopically_pure_conductivity_W_per_m_K": 70, "conductivity_in_100_nm_grains_W_per_m_K": 26, "conductivity_by_axis_within_one_100_nm_grain_W_per_m_K": {"a": 22, "b": 39, "c": 18}, "frequency_below_which_heat_is_carried_in_100_nm_grains_cm-1": {"50%": 152, "90%": 287}, "percent_of_heat_by_the_lowest_three_branches_in_100_nm_grains": 62, "lattice_thermal_diffusivity_mm2_per_s": 26, "isochoric_heat_capacity_MJ_per_m3_K": 2.41, "heat_carriers": {"median_free_path_nm": 170, "median_speed_km_per_s": 4.5, "median_lifetime_ps": 34, "percent_of_heat_capacity_that_carries_half_the_heat": 1.6}, "frequency_below_which_heat_is_carried_cm-1": {"50%": 103, "90%": 234}, "percent_of_heat_by_frequency_cm-1": {"0 to 50": 13, "50 to 100": 35, "100 to 150": 26, "150 to 200": 12, "200 to 250": 6, "250 to 300": 5, "over 300": 3}, "percent_of_heat_by_branch": {"1": 30, "2": 28, "3": 22, "4": 4, "5": 3, "6": 3, "7 to 24": 10}, "modes_that_carry_the_most_heat": [{"branch": 3, "at": "q = (0, 1/15, 0)", "equivalent_wavevectors": 2, "frequency_cm-1": 62, "speed_km_per_s": 8.3, "lifetime_ps": 130, "percent_of_heat": 1.9}, {"branch": 1, "at": "q = (0, 0, 1/9)", "equivalent_wavevectors": 2, "frequency_cm-1": 30, "speed_km_per_s": 4.8, "lifetime_ps": 430, "percent_of_heat": 1.8}, {"branch": 3, "at": "q = (0, 0, 1/9)", "equivalent_wavevectors": 2, "frequency_cm-1": 51, "speed_km_per_s": 8.0, "lifetime_ps": 150, "percent_of_heat": 1.8}, {"branch": 3, "at": "q = (1/5, 0, 0)", "equivalent_wavevectors": 2, "frequency_cm-1": 56, "speed_km_per_s": 8.6, "lifetime_ps": 140, "percent_of_heat": 1.8}, {"branch": 3, "at": "q = (1/5, 1/15, 0)", "equivalent_wavevectors": 4, "frequency_cm-1": 75, "speed_km_per_s": 8.0, "lifetime_ps": 68, "percent_of_heat": 1.5}, {"branch": 2, "at": "q = (0, 1/15, 1/9)", "equivalent_wavevectors": 4, "frequency_cm-1": 48, "speed_km_per_s": 6.0, "lifetime_ps": 120, "percent_of_heat": 1.5}, {"branch": 2, "at": "q = (1/5, 1/15, 0)", "equivalent_wavevectors": 4, "frequency_cm-1": 51, "speed_km_per_s": 6.1, "lifetime_ps": 110, "percent_of_heat": 1.4}, {"branch": 3, "at": "q = (0, 1/15, 1/9)", "equivalent_wavevectors": 4, "frequency_cm-1": 80, "speed_km_per_s": 8.2, "lifetime_ps": 58, "percent_of_heat": 1.3}], "heat_capacity_weighted_anharmonic_linewidth_percent_of_frequency": 0.41, "cubic_forces_at_classical_thermal_displacements_percent_of_harmonic": 14, "four_phonon_percent_of_heat_carrying_phonons_scattering": 2, "tunnelling_percent_of_conductivity": 0}, "ground_state": {"method": "r²SCAN", "program": "dft", "energy_above_hull_meV_per_atom": 99, "magnetic_order": "none"}, "notes_on_the_results": {"notes": ["The conductivity would be 2% higher without four-phonon scattering, and 1% lower in the relaxation-time approximation.", "Our own correction for the longest sound waves, which phono3py's mesh samples poorly, gives 11% of the conductivity.", "By the fitted force constants, the lowest optical mode at Γ is 148 cm⁻¹, moving the atoms mostly along b, with 61% of its kinetic energy on Ge (33% on Ge2 and 28% on Ge1), 21% on Mg (13% on Mg1) and 18% on N; and the lowest mode of the waves that double the cell, at q = (0, 0, 1/2), is 98 cm⁻¹, moving the atoms mostly along b, with 77% of its kinetic energy on Ge (39% on Ge1 and 38% on Ge2) and 17% on N. A mode can be low because its atoms are heavy, so these shares needn't show which atom is held most loosely.", "A separate calculation of its harmonic spectrum, by frozen waves, found no imaginary mode at its own wavevectors.", "The remaining notes are on the crystal's structure and ground state.", "The crystal lies 99 meV per atom above another structure of this formula, one from the Materials Project in space group Pna2_1."]}, "run_times": {"this_property": ["Drawing of randomly displaced supercells: 1 s on 4 vCPUs (AMD EPYC).", "r²SCAN single point, 146 runs: from 7 s (24 atoms, 18 k-points) to 24 s (40 atoms, 12 k-points) on 4 vCPUs (AMD EPYC), summing to 37 min.", "r²SCAN single point, 36 runs: from 8 s (24 atoms, 60 k-points) to 15 s (40 atoms, 36 k-points) on 16 vCPUs (AMD EPYC), summing to 5.8 min.", "r²SCAN DFPT permittivity and Born charges with their ground state (8 atoms, 160 k-points, further k-points of its own for the field's response): 24 s on 16 vCPUs (AMD EPYC).", "phono3py and FourPhonon, phonon Boltzmann transport with three-phonon scattering and randomly sampled four-phonon processes, after a fit of force constants to given forces (8 atoms, 1,350 three-phonon q-points): 5.1 min on 16 vCPUs (Intel Xeon).", "Together these used 5.5 vCPU-hours."]}}